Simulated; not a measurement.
{"formula": "Sc9Te2", "space_group": "Cmc2_1", "property": "surface energy and work function", "of": {"face": "(0 0 1)", "terminations": ["Sc, with ScTe2 at 0.22 Å, 2 Sc at 1.28 Å, Sc at 2.26 Å, Sc at 2.39 Å, 2 Sc at 2.69 Å and Sc at 3.31 Å beneath it as cut", "Sc, with ScTe2 at 0.23 Å, 2 Sc at 1.31 Å, Sc at 2.28 Å, Sc at 2.39 Å, 2 Sc at 2.70 Å and Sc at 3.36 Å beneath it as cut"]}, "method": {"name": "r²SCAN on a slab", "program": "dft", "known_error": "In our r²SCAN tests on four faces of Fe and Ni, work functions were 0.25 to 1.0 eV too low, and Fe's mean surface energy matched measurement; other magnets' are untested."}, "notes": ["The slab was started in the crystal's magnetic order, and no other was tried at the face.", "The surface stress is rough: in our test on one face of a metal, it went from 0.8 to 1.9 N/m with the mesh and the thickness.", "The cut breaks 19.8 Sc–Te (2.98 to 3.04 Å) and 9.9 Sc–Sc (3.46 to 3.69 Å) bonds per nm², for the two new faces together.", "The slab's two sides differ, so its energy and stress are their means, and any pair of numbers is in the order of the terminations.", "The slab is bare and stoichiometric. A learned potential (PET-OMat) chose its cut and starting positions, from which r²SCAN relaxed it, with its middle held. A reconstruction may have been missed, and no other thickness was tried.", "The values leave out spin–orbit coupling."], "caution": "The crystal's structure or ground state is in some doubt; see the notes after the results.", "structure": {"cell": {"a": 7.769, "b": 15.61, "c": 17.397}, "sites": [["Sc", "4a", 0, 0.0144, 0], ["Sc", "4a", 0, 0.068, 0.2078], ["Sc", "4a", 0, 0.1368, 0.768], ["Sc", "4a", 0, 0.1825, 0.3692], ["Sc", "4a", 0, 0.2251, 0.5907], ["Sc", "4a", 0, 0.2647, 0.0777], ["Sc", "4a", 0, 0.3254, 0.8626], ["Sc", "4a", 0, 0.3872, 0.3067], ["Sc", "4a", 0, 0.4234, 0.715], ["Sc", "4a", 0, 0.4755, 0.4862], ["Sc", "8b", 0.2176, 0.0117, 0.3446], ["Sc", "8b", 0.2179, 0.2384, 0.2321], ["Sc", "8b", 0.2191, 0.1744, 0.9248], ["Sc", "8b", 0.2189, 0.4259, 0.1514], ["Te", "8b", 0.2469, 0.3802, 0.59], ["Te", "8b", 0.2485, 0.3694, 0.9868]], "relaxed_in": "r²SCAN", "starting_structure": "a calculated one from the Materials Project", "slab": {"atoms": 44, "thickness_A": 17.4, "surface_cell": {"a": 7.77, "b": 8.72, "gamma": 63.5}}}, "values": {"mean_surface_energy_J_per_m2": 0.91, "work_function_eV": [3.32, 3.32], "mean_tensile_surface_stress_averaged_over_directions_N_per_m": 0.3, "outer_atoms_move_out_from_slab_middle_A": [{"Sc": -0.17}, {"Sc": -0.19}]}, "ground_state": {"method": "r²SCAN", "program": "dft", "energy_above_hull_meV_per_atom": 1, "magnetic_order": "ferrimagnetic", "kind_of_order_is_decided_in_this_method": false}, "notes_on_the_results": {"notes": ["The remaining notes are on the crystal's structure and ground state.", "DFT often gives a metal weak moments that the real one lacks, so this one's may not be real."]}, "run_times": {"this_property": ["The learned potential PET-OMat, first guess at the structure, which DFT may not use (44 atoms): 12 s on 4 vCPUs (Intel Xeon).", "The learned potential PET-OMat, screening and relaxations of candidate slabs, 3 runs (at most 96 atoms): from 1.7 min (1 face) to 3.5 min (7 faces) on 16 vCPUs (AMD EPYC), summing to 7.0 min.", "r²SCAN relaxation in a fixed cell (44 atoms, 25 k-points, spin-polarised, cell with vacuum, 5 steps): 6.8 min on 16 vCPUs (AMD EPYC).", "r²SCAN relaxation in a fixed cell, 5 runs (88 atoms, spin-polarised, cell with vacuum): from 14 min (10 k-points, 5 steps) to 28 min (15 k-points, 10 steps) on 32 vCPUs (AMD EPYC), summing to 1.7 h.", "r²SCAN single point, 2 runs (44 atoms, spin-polarised): 9.0 min (49 k-points, cell with vacuum) and 12 min (196 k-points) on 16 vCPUs (AMD EPYC).", "r²SCAN single point, 7 runs (spin-polarised): from 9.7 min (44 atoms, 210 k-points) to 18 min (88 atoms, 28 k-points, cell with vacuum) on 32 vCPUs (AMD EPYC), summing to 92 min.", "Together these used 112 vCPU-hours.", "These runs were for 6 cuts of its faces together."]}}